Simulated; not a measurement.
{"fragment": "SiI3", "formula": "SiI3", "face": "CoSi₂(111)", "about": "Part of a network of reactions for the thermal atomic layer deposition of CoSi2 on itself. The slab was cut from the crystal at rev-vdW-DF2's lattice (a = 5.349 Å), and is 10.7 Å thick, with its lowest 50% of atoms held and Si outermost. In rev-vdW-DF2 it had the lowest surface energy of 18 endings of 9 low-index faces that aren't polar, each in its smallest cell, at chemical potentials midway between those of the film's equilibria with its two neighbouring solids. In rev-vdW-DF2's tests of this slab with Cl, CO and an adatom, a finer k-mesh than the energies' moved an energy of adsorption by up to 0.02 eV (1.6%), a wider cell (where the site was the same) by 0.01 eV (1.2%), and more held layers by 0.09 eV (7.5%), where the percentages are of those energies' mean size.", "method": "Plane-wave PAW DFT. rev-vdW-DF2 made the structures and vibrations, from starts that learned potentials proposed, and r²SCAN+rVV10, optB88-vdW and RPBE are single points on those structures. optB88-vdW is close kin to rev-vdW-DF2, so their agreement shows little, and RPBE has no dispersion, so it binds large fragments too weakly. A star marks what is adsorbed. Each fragment is alone in its cell on a clean face, where a film that grows is crowded and rough. Energies are electronic, with no zero-point energy unless they say so. The slab is Co36Si72, with its lowest 54 atoms held, in a cell of 1.12 nm² by 27.5 Å, with a dipole correction. Its k-mesh is 2×2 shifted for structures and 3×3 shifted for energies, which are extrapolated from a Gaussian smearing of 0.2 eV. Each energy had a search for lower electronic states. rev-vdW-DF2's also tested for a magnet, and the other methods have spin only where it found one. Free molecules and solids were relaxed in rev-vdW-DF2 too, in cells and meshes of their own, and each method has one cutoff for them and the slab. Atoms count as bonded within 1.22 times the sum of their covalent radii plus 0.1 Å, and hollows of different stacking aren't told apart. Wavenumbers are with the slab held still, so by the reduced mass the stretch of a bond to one of its atoms is too low, by up to about half where that atom is much the lighter.", "search": "The learned potential PET-MAD relaxed 112 starts, which were made by docking it at random sites. It then tried 64 changes to the lowest. Another learned potential relaxed 144 more starts. DFT relaxed 5 of the proposed structures.", "known_errors": ["Against 9 binding energies of H, O and small molecules on Ru, Rh and Ir, derived from measurements, the mean absolute error was 0.33 eV (29% of the mean size) in rev-vdW-DF2, 0.49 (43%) in r²SCAN+rVV10, 0.33 (29%) in optB88-vdW and 0.29 (25%) in RPBE. In rev-vdW-DF2, all of them were too strong. RPBE's error is mostly that of NH₃ and two alkanes, which it binds too weakly or not at all. In rev-vdW-DF2, 7 differences between them of over 0.2 eV (0.61 on average) were 25% off, and 100% had the right sign. So rev-vdW-DF2 missed our pass mark (0.2 eV and 25%, with differences under 50% off and 85% right in sign). Trends between faces are barely tested. No measured case had a halogen, a precursor or a large ligand, or was on Mo or a compound.", "A random 75 early fragments were searched again, about three times as hard and from another seed. In rev-vdW-DF2 that found a state over 0.1 eV lower (3% of a mean formation energy) in 6 of them, by at most 0.8 eV. The larger ones among them had had about 50 to 65 starts on PET-MAD, where later ones have 112."], "first_starts_that_became_something_else_on_PET-MAD": {"SiI2* + I*": 18, "3 I* + Si*": 3, "SiI* + 2 I*": 2}, "formation_energy_eV": {"reaction": "3 HI(g) + SiH4(g) → SiI3* + 3.5 H2(g)", "rev-vdW-DF2": -3.52, "r²SCAN+rVV10": -3.7, "optB88-vdW": -3.52, "RPBE": -2.16, "range": "1.54 eV, 48% of their mean size (0.18 eV without RPBE)", "signs": "agree"}, "in_rev-vdW-DF2": {"bonded": "I to 1 Si (×3); Si to 1 Co and 3 Si", "bonds_to_the_slab_Å": {"I1–Si(s)": [3.1], "Si2–Co(s)": [2.22], "Si2–Si(s)": [2.9, 2.9, 2.92], "I3–Si(s)": [3.11], "I4–Si(s)": [3.09]}, "own_bonds_Å": {"I1–Si2": 2.57, "Si2–I3": 2.57, "Si2–I4": 2.57}, "bader_charge_e": -0.08, "bader_charges_e": {"I1": -0.36, "Si2": 1.0, "I3": -0.36, "I4": -0.36}, "work_function_eV": {"clean": 5.15, "with_it": 4.96}, "d_band_centre_of_the_bonded_atoms_when_clean_eV": -1.26, "largest_move_of_a_slab_atom_Å": 0.27, "wavenumbers_cm-1": "7 20 20 48 49 66 80 80 116 292 293 344", "poses_and_their_eV_above_it_on_the_structures_mesh": [["I to 1 Si (×3); Si to 1 Co and 3 Si", 0.0], ["Si to 1 Si", 0.35]], "structure_Å": "I1 0.00 0.00 3.01; Si2 2.22 0.50 1.81; I3 3.75 -1.16 3.03; I4 2.88 2.67 3.02; Si(s) 0.26 -0.64 -0.01; Co(s) 2.23 0.50 -0.41; Si(s) 4.19 -0.64 -0.01; Si(s) 2.24 2.77 0.00"}, "doubts": ["Some of these results are doubtful; see the notes after them."], "notes_on_the_results": {"doubts": ["In DFT 1 of its 5 starts didn't stay whole, and the lowest of those became SiI2* + I*, so this minimum may be a high and short-lived one, whose energy is no guide to how strongly the face binds it."]}, "run_times": ["a search for a fragment's poses with the learned potential PET-MAD (112 atoms): 786 s on 16 vCPUs (AMD EPYC).", "relaxations with a learned potential, and not DFT (112 atoms): 18 s on one shared H100.", "rev-vdW-DF2 relaxation of a slab, 6 runs (108 to 112 atoms): 32 to 220 s each on 16 vCPUs (AMD EPYC).", "rev-vdW-DF2 single point on a slab, with a search for lower electronic states, 3 runs (108 to 112 atoms): 19 to 543 s each on 16 vCPUs (AMD EPYC).", "r²SCAN+rVV10 single point on a slab, with a search for lower electronic states, 2 runs (108 to 112 atoms): 115 to 231 s each on 16 vCPUs (AMD EPYC).", "optB88-vdW single point on a slab, with a search for lower electronic states, 2 runs (108 to 112 atoms): 45 to 86 s each on 16 vCPUs (AMD EPYC).", "RPBE single point on a slab, with a search for lower electronic states, 2 runs (108 to 112 atoms): 34 to 70 s each on 16 vCPUs (AMD EPYC).", "rev-vdW-DF2 force constants of an adsorbate by finite differences in the DFT code (112 atoms): 508 s on 16 vCPUs (AMD EPYC)."]}